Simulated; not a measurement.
{"formula": "Ti4Co5Zn", "space_group": "P4/mmm", "property": "relaxed structure and formation energy", "method": {"name": "r²SCAN", "program": "dft", "known_error": "On magnetic metals in our tests, it missed measured formation enthalpies by 0.08 eV per atom and volumes by 2% on average. Its competing phases and elements may have used any of our builds. Put on one zero, their energies agreed within 0.13 meV per atom in nine of ten, but about one magnetic run in fifty ended in another state."}, "notes": ["A learned potential took the relaxation's first steps, and DFT finished it. No distortion of lower symmetry was looked for, except any that an order of spins or orbitals brings, so the crystal may be unstable against one.", "The hull is built from a list of measured and predicted phases of these elements, in the same method. Most of those were relaxed by a learned potential and then loosely by DFT, which in a few left the potential's cell as it was.", "In our tests the cohesive energies of 22 transition metals missed by 0.4 eV per atom on average, and a compound carries its elements' errors in proportion.", "The states at the Fermi level are averaged over about 0.1 eV.", "A label such as Ti1 counts that element's sites, in the structure's order.", "The formation energy is relative to ω-Ti (lower in r²SCAN than its usual form), ferromagnetic fcc Co (lower in r²SCAN than its usual form) and hcp Zn.", "Our list of phases has no other structure of this formula, so none was compared.", "r²SCAN puts the magnetic metals Cr, Fe and Co too low in energy beside many of their compounds, so one that has been made can seem unstable, most of all where that element is among its competing phases. In our tests, the formation energies of CoSb, Co₂P, Zr₂Co, HfCo₂, FeGe, FeSi and Cr₃Si lay about 0.1 to 0.2 eV per atom above measured ones, but those of Pt's alloys with Cr or Fe (CrPt₃, FePt, FePt₃ and Fe₃Pt) lay about as far below.", "r²SCAN can give a metal moments that are too large, or that the real one lacks, and can choose the wrong order."], "structure": {"cell": {"a": 2.984, "c": 14.561}, "sites": [["Ti", "2g", 0, 0, 0.103], ["Ti", "2g", 0, 0, 0.3091], ["Co", "1c", 0.5, 0.5, 0], ["Co", "2h", 0.5, 0.5, 0.2052], ["Co", "2h", 0.5, 0.5, 0.4026], ["Zn", "1b", 0, 0, 0.5]], "relaxed_in": "r²SCAN", "before_relaxation": {"source": "a calculated one from the Alexandria database", "space_group": "P4/mmm", "cell": {"a": 2.973, "c": 14.607}, "sites": [["Ti", "2g", 0, 0, 0.1026], ["Ti", "2g", 0, 0, 0.3092], ["Co", "1c", 0.5, 0.5, 0], ["Co", "2h", 0.5, 0.5, 0.2046], ["Co", "2h", 0.5, 0.5, 0.3991], ["Zn", "1b", 0, 0, 0.5]]}}, "values": {"formation_energy_eV_per_atom": -0.352, "energy_above_hull_meV_per_atom": 20, "cohesive_energy_eV_per_atom": 4.74, "band_gap_eV": 0.0, "states_at_fermi_level_per_eV_per_atom": 0.48, "unenhanced_sommerfeld_coefficient_mJ_per_K2_per_mol_of_atoms": 1.14, "density_g_per_cm3": 7.06, "volume_Å3_per_atom": 12.97, "magnetic_order": "antiferromagnetic", "kind_of_order_is_decided_in_this_method": true, "net_moment_μB_per_formula_unit": 0.0, "dimensions_of_bonding": 3, "is_polar": false, "nearest_neighbours_Å": {"Ti–Co": 2.51, "Co–Zn": 2.54}, "neighbours": {"Ti1": "8 Co (4 at 2.58 and 4 at 2.59 Å) and 6 Ti (4 at 2.98 and 2 at 3.00 Å)", "Ti2": "8 Co (4 at 2.51 and 4 at 2.60 Å), 1 Zn at 2.78 Å and 5 Ti (4 at 2.98 and 1 at 3.00 Å)", "Co1": "8 Ti at 2.59 Å and 6 Co (4 at 2.98 and 2 at 2.99 Å)", "Co2": "8 Ti (4 at 2.58 and 4 at 2.60 Å) and 6 Co (1 at 2.87, 4 at 2.98 and 1 at 2.99 Å)", "Co3": "4 Ti at 2.51 Å, 4 Zn at 2.54 Å and 2 Co at 2.84 and 2.87 Å", "Zn": "8 Co at 2.54 Å, 2 Ti at 2.78 Å and 4 Zn at 2.98 Å"}, "lowest_mixture_of_other_formulas": [{"formula": "Ti3Co4Zn", "space_group": "R-3m", "share_of_atoms": 0.8, "formation_energy_eV_per_atom": -0.363, "structure_is_from": "Alexandria"}, {"formula": "TiCo", "space_group": "Pm-3m", "share_of_atoms": 0.2, "formation_energy_eV_per_atom": -0.408, "structure_is_from": "the Materials Project"}], "energy_above_that_mixture_meV_per_atom": 20}, "run_times": {"relaxation_and_ground_state": ["The learned potential PET-OMat, first guess at the structure, which DFT may not use (10 atoms): 9 s on 4 vCPUs (AMD EPYC).", "r²SCAN single point, 11 runs (10 atoms): from 12 s (64 k-points, spin-polarised) to 38 s (676 k-points, spin-polarised) on 4 vCPUs (AMD EPYC), summing to 3.9 min.", "r²SCAN single point, 20 runs (spin-polarised): from 13 s (20 atoms, 196 k-points, light settings) to 57 s (40 atoms, 128 k-points, light settings) on 16 vCPUs (AMD EPYC), summing to 7.8 min.", "r²SCAN relaxation, 5 runs (spin-polarised): from 13 s (10 atoms, 324 k-points, 5 steps) to 56 s (20 atoms, 160 k-points, 7 steps) on 16 vCPUs (AMD EPYC), summing to 2.1 min.", "r²SCAN single point (10 atoms, 507 k-points, spin-polarised, light settings): 58 s on 4 vCPUs (AMD EPYC).", "r²SCAN single point, 2 runs (20 atoms, 196 k-points, spin-polarised, light settings): 1.9 to 2.4 min each on 16 vCPUs (AMD EPYC).", "r²SCAN single point with band energies (20 atoms, 338 k-points, bands at 126 k-points, spin-polarised): 50 s on 16 vCPUs (AMD EPYC).", "Together these used 4.4 vCPU-hours."]}}